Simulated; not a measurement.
{"material": "CoAl(110) on Sb₂O₃(100) (valentinite structure)", "family": "metal films on ceramics with which they would react", "design": {"metal": "CoAl(110)", "substrate": "Sb2O3(100)"}, "interface": "CoAl(110) on Sb₂O₃(100) (valentinite structure)", "metal_structure": "caesium chloride", "model": "A clean film on a clean face, at 0 K. It is strained to a common cell with at least six of its atoms to a layer, and never to a smaller one or a multiple of that, even where the two lattices match, so it usually meets the face at many different sites. The work of adhesion is the work to part them, or twice the metal's surface energy if that is less. The contact angle follows from it by the Young–Dupré equation.", "method": "r²SCAN+rVV10 with PAW at 450 eV, in the DFT code. The learned potential PET-MAD searched for the face's reconstruction and the film's placing, and DFT relaxed the lowest that it found, with the ceramic's lower half held and the film's outer layers rigid. There is no dipole correction. Each material's crystal and surface energy, and an insulator's band edges, were calculated once beforehand, and aren't among this design's timed runs.", "check_against_measurements": {"summary": "This method failed its check. On 45 pairs that would react, changes in the work of adhesion were 1.3 J/m² from those of liquid drops, mostly read at second hand, where 0.45 was allowed and predicting none gives 0.94. Under half of the large changes had the right sign. The drops' works were divided by 0.78, for temperature. A real drop lies on the products of its reaction, while this film lies on the unreacted crystal. The angle was not scored, and the height and any barrier are unchecked.", "properties": {}}, "warnings": ["The film is perfectly ordered, and none of its elements is let gather at a face. Its contact angle is only formal."], "work_of_adhesion_J_per_m2": 0.86, "work_to_part_J_per_m2": 0.86, "work_to_part_before_sides_relax_J_per_m2": 0.96, "work_to_part_by_PET_MAD_J_per_m2": 0.47, "given_back_as_sides_relax_J_per_m2": {"film": 0.07, "ceramic": 0.03}, "contact_angle_degrees": 133, "metal_surface_energy_J_per_m2": 2.67, "ceramic_surface_energy_mean_of_both_faces_J_per_m2": 0.27, "first_layer_above_highest_ceramic_atom_angstrom": 2.29, "first_layer_to_nearest_ceramic_atom": {"Al–Sb": {"least_angstrom": 3.02, "mean_angstrom": 3.44, "film_atoms": 6, "film_atoms_near_the_least": 2, "near_means_within_angstrom": 0.35}, "Al–O": {"least_angstrom": 3.13, "mean_angstrom": 3.43, "film_atoms": 6, "film_atoms_near_the_least": 4, "near_means_within_angstrom": 0.35}, "Co–Sb": {"least_angstrom": 2.35, "mean_angstrom": 3.54, "film_atoms": 6, "film_atoms_near_the_least": 2, "near_means_within_angstrom": 0.35}, "Co–O": {"least_angstrom": 3.0, "mean_angstrom": 3.78, "film_atoms": 6, "film_atoms_near_the_least": 2, "near_means_within_angstrom": 0.35}}, "in_the_top_angstrom_of_a_cell_of_the_bare_face": "2 Sb and 4 O", "area_angstrom2": 66.7, "film_principal_strains": [0.0344, -0.0437], "angle_as_laid_between_film_shortest_in_plane_bond_and_face_shortest_repeat_degrees": 56.8, "k_mesh": [5, 2, 1], "electron_barrier_with_HSE06_edges_eV": 1.23, "ceramic_HSE06_gap_on_its_mesh_eV": 2.91, "barrier_range_over_the_middle_atoms_eV": 0.13, "barrier_definition": "The bulk's HSE06 conduction edge, lined up on the electrostatic potential at the slab's middle atoms, less the slab's r²SCAN+rVV10 Fermi level. The range is the span of those atoms' line-ups. That span is between single sites of a thin, relaxed slab, and isn't the mean's error. In 173 test designs the innermost atoms alone moved the mean by at most about 0.25 eV.", "bulk_HSE06_and_r2SCAN_edges_seconds_on_16_CPUs": 100, "crystals": ["Sb₂O₃ is indexed in Pccn, with a = 4.893 Å, b = 12.367 Å, c = 5.390 Å, as DFT relaxed it. It started from the Crystallography Open Database's entry 9007587, which PET-MAD relaxed first.", "CoAl is indexed in Pm-3m, with a = 2.818 Å, as DFT relaxed it. It started from the Materials Project's entry mp-284, which PET-MAD relaxed first."], "structure_relaxed_by_PET_MAD": {"cell_angstrom": [[0.0, 5.39, 0.0], [-12.367, 0.0, 0.0], [0.0, 0.0, 28.683]], "elements": ["Sb", "Sb", "O", "O", "O", "O", "O", "O", "Sb", "Sb", "Sb", "Sb", "O", "O", "O", "O", "O", "O", "Sb", "Sb", "Sb", "Sb", "O", "O", "O", "O", "O", "O", "Sb", "Sb", "Sb", "Sb", "O", "O", "O", "O", "O", "O", "Sb", "Sb", "Al", "Al", "Al", "Al", "Al", "Al", "Co", "Co", "Co", "Co", "Co", "Co", "Al", "Al", "Al", "Al", "Al", "Al", "Co", "Co", "Co", "Co", "Co", "Co", "Al", "Al", "Al", "Al", "Al", "Al", "Co", "Co", "Co", "Co", "Co", "Co", "Al", "Al", "Al", "Al", "Al", "Al", "Co", "Co", "Co", "Co", "Co", "Co"], "positions_angstrom": [[-10.75, 0.976, 5.501], [-7.805, 3.672, 5.5], [-11.694, 4.693, 6.047], [-6.862, 1.998, 6.046], [-9.131, 0.167, 6.309], [-9.425, 2.862, 6.309], [-6.919, 4.584, 7.04], [-11.635, 1.888, 7.042], [-7.651, 0.999, 7.525], [-10.904, 3.694, 7.527], [-4.608, 4.412, 7.855], [-1.578, 1.716, 7.853], [-5.47, 0.794, 8.401], [-0.717, 3.489, 8.399], [-3.106, 5.287, 8.916], [-3.081, 2.593, 8.913], [-0.725, 0.786, 9.392], [-5.461, 3.481, 9.393], [-1.575, 4.426, 9.948], [-4.608, 1.731, 9.948], [-10.809, 0.983, 10.341], [-7.737, 3.675, 10.34], [-11.643, 4.616, 10.887], [-6.904, 1.917, 10.886], [-9.299, 0.108, 11.421], [-9.253, 2.803, 11.413], [-6.867, 4.634, 11.879], [-11.679, 1.944, 11.879], [-7.78, 0.997, 12.426], [-10.762, 3.697, 12.426], [-4.635, 4.463, 12.85], [-1.526, 1.777, 12.846], [-5.401, 0.877, 13.272], [-0.763, 3.578, 13.274], [-3.188, 5.253, 14.146], [-2.976, 2.559, 14.146], [-0.625, 0.824, 14.321], [-5.537, 3.512, 14.325], [-1.489, 4.515, 14.858], [-4.669, 1.811, 14.855], [-7.229, 2.748, 17.108], [-3.039, 2.754, 17.231], [-11.3, 2.747, 17.095], [-7.212, 0.052, 17.097], [-3.107, 0.06, 17.236], [-11.281, 0.054, 17.107], [-9.255, 1.4, 17.253], [-5.116, 1.406, 17.127], [-1.011, 1.387, 17.218], [-9.255, 4.094, 17.252], [-5.135, 4.081, 17.218], [-1.031, 4.104, 17.127], [-9.254, 2.748, 19.181], [-5.14, 2.752, 19.173], [-0.995, 2.741, 19.169], [-9.251, 0.053, 19.181], [-5.143, 0.045, 19.171], [-0.999, 0.058, 19.173], [-7.168, 1.399, 19.191], [-3.081, 1.401, 19.228], [-11.313, 1.399, 19.208], [-7.191, 4.093, 19.209], [-3.056, 4.095, 19.227], [-11.335, 4.094, 19.191], [-7.189, 2.747, 21.19], [-3.066, 2.747, 21.19], [-11.311, 2.747, 21.19], [-7.189, 0.052, 21.19], [-3.066, 0.052, 21.19], [-11.311, 0.052, 21.19], [-9.25, 1.4, 21.19], [-5.128, 1.4, 21.19], [-1.005, 1.4, 21.19], [-9.25, 4.094, 21.19], [-5.128, 4.094, 21.19], [-1.005, 4.094, 21.19], [-9.25, 2.747, 23.182], [-5.128, 2.747, 23.182], [-1.005, 2.747, 23.182], [-9.25, 0.052, 23.182], [-5.128, 0.052, 23.182], [-1.005, 0.052, 23.182], [-7.189, 1.4, 23.182], [-3.066, 1.4, 23.182], [-11.311, 1.4, 23.182], [-7.189, 4.094, 23.182], [-3.066, 4.094, 23.182], [-11.311, 4.094, 23.182]]}, "structure_relaxed_by_DFT": {"cell_angstrom": [[0.0, 5.39, 0.0], [-12.367, 0.0, 0.0], [0.0, 0.0, 28.683]], "elements": ["Sb", "Sb", "O", "O", "O", "O", "O", "O", "Sb", "Sb", "Sb", "Sb", "O", "O", "O", "O", "O", "O", "Sb", "Sb", "Sb", "Sb", "O", "O", "O", "O", "O", "O", "Sb", "Sb", "Sb", "Sb", "O", "O", "O", "O", "O", "O", "Sb", "Sb", "Al", "Al", "Al", "Al", "Al", "Al", "Co", "Co", "Co", "Co", "Co", "Co", "Al", "Al", "Al", "Al", "Al", "Al", "Co", "Co", "Co", "Co", "Co", "Co", "Al", "Al", "Al", "Al", "Al", "Al", "Co", "Co", "Co", "Co", "Co", "Co", "Al", "Al", "Al", "Al", "Al", "Al", "Co", "Co", "Co", "Co", "Co", "Co"], "positions_angstrom": [[-10.75, 0.976, 5.501], [-7.805, 3.672, 5.5], [-11.694, 4.693, 6.047], [-6.862, 1.998, 6.046], [-9.131, 0.167, 6.309], [-9.425, 2.862, 6.309], [-6.919, 4.584, 7.04], [-11.635, 1.888, 7.042], [-7.651, 0.999, 7.525], [-10.904, 3.694, 7.527], [-4.608, 4.412, 7.855], [-1.578, 1.716, 7.853], [-5.47, 0.794, 8.401], [-0.717, 3.489, 8.399], [-3.106, 5.287, 8.916], [-3.081, 2.593, 8.913], [-0.725, 0.786, 9.392], [-5.461, 3.481, 9.393], [-1.575, 4.426, 9.948], [-4.608, 1.731, 9.948], [-10.786, 0.983, 10.404], [-7.756, 3.673, 10.401], [-11.637, 4.624, 10.934], [-6.911, 1.922, 10.931], [-9.286, 0.12, 11.484], [-9.265, 2.814, 11.475], [-6.859, 4.633, 11.909], [-11.687, 1.946, 11.91], [-7.753, 0.992, 12.486], [-10.784, 3.696, 12.484], [-4.626, 4.434, 12.83], [-1.532, 1.745, 12.819], [-5.381, 0.843, 13.277], [-0.793, 3.549, 13.269], [-3.153, 5.2, 14.086], [-3.017, 2.506, 14.072], [-0.618, 0.794, 14.274], [-5.549, 3.482, 14.278], [-1.472, 4.498, 14.855], [-4.687, 1.796, 14.855], [-7.243, 2.746, 17.06], [-3.036, 2.753, 17.208], [-11.29, 2.752, 17.05], [-7.223, 0.057, 17.051], [-3.112, 0.058, 17.209], [-11.27, 0.051, 17.06], [-9.258, 1.402, 17.217], [-5.124, 1.409, 17.133], [-1.014, 1.385, 17.185], [-9.255, 4.096, 17.217], [-5.133, 4.08, 17.187], [-1.024, 4.104, 17.131], [-9.259, 2.748, 19.147], [-5.144, 2.754, 19.146], [-0.996, 2.74, 19.14], [-9.253, 0.054, 19.147], [-5.15, 0.045, 19.141], [-1.002, 0.059, 19.145], [-7.176, 1.402, 19.14], [-3.082, 1.402, 19.184], [-11.322, 1.4, 19.151], [-7.191, 4.095, 19.152], [-3.064, 4.096, 19.184], [-11.336, 4.097, 19.139], [-7.194, 2.748, 21.157], [-3.072, 2.748, 21.157], [-11.317, 2.748, 21.157], [-7.194, 0.054, 21.157], [-3.072, 0.054, 21.157], [-11.317, 0.054, 21.157], [-9.256, 1.401, 21.157], [-5.133, 1.401, 21.157], [-1.011, 1.401, 21.157], [-9.256, 4.096, 21.157], [-5.133, 4.096, 21.157], [-1.011, 4.096, 21.157], [-9.256, 2.748, 23.15], [-5.133, 2.748, 23.15], [-1.011, 2.748, 23.15], [-9.256, 0.054, 23.15], [-5.133, 0.054, 23.15], [-1.011, 0.054, 23.15], [-7.194, 1.401, 23.15], [-3.072, 1.401, 23.15], [-11.317, 1.401, 23.15], [-7.194, 4.096, 23.15], [-3.072, 4.096, 23.15], [-11.317, 4.096, 23.15]]}, "notes_on_the_results": {"warnings": ["The ceramic itself would cleave for less than the work of adhesion, at 0.54 J/m².", "By PET-MAD's energies of known phases, these two would react, by 0.83 eV an atom. This is their contact before any new phase has grown."]}, "run_times": ["search of a film's placings with PET-MAD (88 atoms): 64 s on 16 vCPUs (AMD EPYC).", "r²SCAN+rVV10 relaxation of a slab, 5 runs (40 to 88 atoms): 39 to 522 s each on 16 vCPUs (Intel Xeon).", "r²SCAN+rVV10 levels of a slab (88 atoms): 57 s on 16 vCPUs (Intel Xeon)."]}